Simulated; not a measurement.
{"formula": "Ti2NiRuSb2", "space_group": "I-42d", "property": "relaxed structure and formation energy", "method": {"name": "r²SCAN", "program": "dft", "known_error": "On compounds other than oxides and halides in our tests, it missed measured formation enthalpies by 0.06 eV per atom and volumes by 1.6% on average. Its competing phases and elements may have used one too. Put on one zero, their energies agreed within 0.13 meV per atom in nine of ten, but about one magnetic run in fifty ended in another state."}, "notes": ["A learned potential took the relaxation's first steps, and DFT finished it. No distortion of lower symmetry was looked for, except any that an order of spins or orbitals brings, so the crystal may be unstable against one.", "The values with spin–orbit coupling rest on a further run, with no atom moved. All the others leave it out.", "The hull is built from a list of measured and predicted phases of these elements, in the same method. Most of those were relaxed by a learned potential and then loosely by DFT, which in a few left the potential's cell as it was.", "In our tests the cohesive energies of 22 transition metals missed by 0.4 eV per atom on average, and a compound carries its elements' errors in proportion.", "Our list of phases has no other structure of this formula, so none was compared."], "caution": "Some of these results are doubtful; see the notes after them.", "structure": {"cell": {"a": 6.019, "c": 12.003}, "sites": [["Ti", "8d", 0.2546, 0.25, 0.125], ["Ni", "4a", 0, 0, 0], ["Ru", "4b", 0, 0, 0.5], ["Sb", "8d", 0.7622, 0.25, 0.125]], "relaxed_in": "r²SCAN", "before_relaxation": {"source": "a calculated one from the Open Quantum Materials Database", "space_group": "I-42d", "cell": {"a": 6.053, "c": 12.054}, "sites": [["Ti", "8d", 0.2556, 0.25, 0.125], ["Ni", "4a", 0, 0, 0], ["Ru", "4b", 0, 0, 0.5], ["Sb", "8d", 0.7624, 0.25, 0.125]]}}, "values": {"formation_energy_eV_per_atom": -0.699, "energy_above_hull_meV_per_atom": 0, "cohesive_energy_eV_per_atom": 4.93, "band_gap_eV": 0.48, "gap_is_direct": false, "least_direct_gap_eV": 0.71, "density_g_per_cm3": 7.62, "volume_Å3_per_atom": 18.12, "magnetic_order": "none", "formation_energy_with_spin_orbit_eV_per_atom": -0.695, "band_gap_with_spin_orbit_eV": 0.47, "least_direct_gap_with_spin_orbit_eV": 0.7, "dimensions_of_bonding": 3, "is_polar": false, "nearest_neighbours_Å": {"Ni–Sb": 2.56, "Ti–Ru": 2.59}, "neighbours": {"Ti": "2 Ru at 2.59 Å, 2 Ni at 2.62 Å and 6 Sb at 2.96 to 3.06 Å", "Ni": "4 Sb at 2.56 Å and 4 Ti at 2.62 Å", "Ru": "4 Ti at 2.59 Å and 4 Sb at 2.65 Å", "Sb": "2 Ni at 2.56 Å, 2 Ru at 2.65 Å and 6 Ti at 2.96 to 3.06 Å"}, "lowest_mixture_of_other_formulas": [{"formula": "Ti3Ni4Sb4", "space_group": "I-42m", "share_of_atoms": 0.458, "formation_energy_eV_per_atom": -0.629, "structure_is_from": "OQMD"}, {"formula": "Ti2Ru3Sb2", "space_group": "R3m", "share_of_atoms": 0.292, "formation_energy_eV_per_atom": -0.645, "structure_is_from": "OQMD"}, {"formula": "TiSb", "space_group": "P6_3/mmc", "share_of_atoms": 0.167, "formation_energy_eV_per_atom": -0.567, "structure_is_from": "the Materials Project"}, {"formula": "TiRu", "space_group": "Pm-3m", "share_of_atoms": 0.083, "formation_energy_eV_per_atom": -0.839, "structure_is_from": "the Materials Project"}], "energy_above_that_mixture_meV_per_atom": -58}, "notes_on_the_results": {"notes": ["With a gap as narrow as this crystal's, r²SCAN can put the wrong valley lowest, as it does in Ge.", "The formation energy is relative to ω-Ti (lower in r²SCAN than its usual form), ferromagnetic fcc Ni, hcp Ru and rhombohedral Sb.", "The relaxed crystal is itself among the listed phases, one from our own calculations.", "No moments survive from a start with parallel spins.", "The band gap is indirect, from Γ to a point near k = (0, 0, 0.74). The least direct gap lies at Γ. Here k is in the reciprocal axes of the conventional cell.", "Without spin–orbit coupling, a narrow gap in r²SCAN of a compound of Sb, Te, Hg or Tl can be too wide as well as too narrow."]}, "run_times": {"relaxation_and_ground_state": ["The learned potential PET-OMat, first guess at the structure, which DFT may not use (12 atoms): 7 s on 4 vCPUs (Intel Xeon).", "r²SCAN single point, 4 runs (12 atoms): from 13 s (75 k-points) to 24 s (200 k-points) on 4 vCPUs (AMD EPYC), summing to 80 s.", "r²SCAN relaxation (12 atoms, 5×5×5 k-mesh, 5 steps): 24 s on 4 vCPUs (AMD EPYC).", "r²SCAN single point with band energies, 2 runs (12 atoms, 5×5×5 k-mesh): 18 s (bands at 9 k-points) and 42 s (bands at 70 k-points) on 4 vCPUs (AMD EPYC).", "r²SCAN+SOC single point with band energies (12 atoms, 75 k-points, bands at 11 k-points): 30 s on 16 vCPUs (AMD EPYC).", "Together these used 19 vCPU-minutes."]}}